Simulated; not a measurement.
{"formula": "CaMnSe2", "space_group": "P-3m1", "property": "band gap", "method": {"name": "HSE06, without phonons or spin–orbit coupling", "program": "dft", "known_error": "In our tests on eight chalcogenides of divalent manganese, HSE06 missed the measured gap by 0.3 eV on average, and was about 1 eV too narrow in the one oxide."}, "notes": ["Whether the gap is direct is judged in the zone of the magnetic cell, which is 4 times as large as the crystal's primitive cell and folds its bands.", "Excitations within a partly filled d shell can absorb light far below this gap.", "The remaining notes are on the crystal's structure and ground state.", "r²SCAN can choose the wrong magnetic order, or give one to a crystal that really has none."], "caution": "The crystal's structure or ground state is in some doubt; see the notes after the results.", "values": {"band_gap_eV": 2.62, "gap_type": "indirect", "least_direct_gap_eV": 2.8}, "structure": {"cell": {"a": 3.976, "c": 6.758}, "sites": [["Ca", "1a", 0, 0, 0], ["Mn", "1b", 0, 0, 0.5], ["Se", "2d", "1/3", "2/3", 0.2729]], "relaxed_in": "r²SCAN", "starting_structure": "a calculated one from the Alexandria database"}, "ground_state": {"method": "r²SCAN", "program": "dft", "energy_above_hull_meV_per_atom": 86, "band_gap_eV": 1.82, "magnetic_order": "antiferromagnetic"}, "notes_on_the_results": {"notes": ["The remaining notes are on the crystal's structure and ground state.", "Another structure of this formula, one from the Materials Project in space group R-3m, lies 27 meV per atom below the crystal.", "A non-collinear magnetic order, of which none was calculated, is likely to be lower."]}, "run_times": {"this_property": ["HSE06 single point with band energies (16 atoms, 3×3×3 k-mesh, bands at 8 k-points, spin-polarised): 1.8 min on 16 vCPUs (AMD EPYC)."]}}